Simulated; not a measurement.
{"fragment": "SiH3Cl", "formula": "SiH3Cl", "covered_by": "dmap*, 3 in the cell, or 1.9 a nm²", "abbreviations": {"dmap": "1-dimethylamino-2-propoxide, C5H12NO"}, "face": "NiSi(111)", "about": "Part of a network of reactions for the thermal atomic layer deposition of NiSi on itself. The slab was cut from the crystal at rev-vdW-DF2's lattice (a = 5.156, b = 3.364, c = 5.600 Å), and is 8.2 Å thick, with its lowest 57% of atoms held and Ni and Si outermost. In rev-vdW-DF2 it had the lowest surface energy, by only 1 to 3%, of 39 endings of 9 low-index faces that aren't polar, each in its smallest cell, at chemical potentials midway between those of the film's equilibria with its two neighbouring solids. In rev-vdW-DF2's tests of this slab with Cl, CO and an adatom, a finer k-mesh than the energies' moved an energy of adsorption by up to 0.01 eV (0.8%), a wider cell (where the site was the same) by 0.009 eV (0.7%), and more held layers by 0.03 eV (2.3%), where the percentages are of those energies' mean size.", "method": "Plane-wave PAW DFT in our DFT code. rev-vdW-DF2 made the structures and vibrations, from starts that learned potentials proposed, and r²SCAN+rVV10, optB88-vdW and RPBE are single points on those structures. optB88-vdW is close kin to rev-vdW-DF2, so their agreement shows little. RPBE has no dispersion, so it binds large fragments too weakly, to the slab and to each other. A star marks what is adsorbed. Energies are electronic, with no zero-point energy unless they say so. PET-MAD ran with D3 dispersion. The slab is Ni56Si64, with its lowest 68 atoms held, in a cell of 1.54 nm² by 27.5 Å, with a dipole correction. Its k-mesh is 2×2 shifted for structures and 3×3 shifted for energies, which are extrapolated from a Gaussian smearing of 0.2 eV. Each energy had a search for lower electronic states. rev-vdW-DF2's also tested for a magnet, and the other methods have spin only where it found one. In a bond or a structure the slab's atoms are marked (s) and the layer's (l), and z is from the slab's highest atom under the layer alone. Atoms count as bonded within 1.22 times the sum of their covalent radii plus 0.1 Å, and hollows of different stacking aren't told apart. Wavenumbers are with the slab held still, so by the reduced mass the stretch of a bond to one of its atoms is too low, by up to about half where that atom is much the lighter. The layer is held still too, so the stretch of a heavy atom's bond to one of its light atoms can be several times too low. The layer's copies are spectators, and whatever the equation names is added to them. Every structure has that same count, which stay whole on the slab but are arranged anew, and its energy is taken against the layer alone, as its own search arranged it, which needn't be the lowest way. What is added can squeeze the spectators into the rest of a small cell, which can cost more than on a wide face at this coverage. Only a metal atom that is added, bare or in a complex, may bond to spectators, and not if one of its ligands is their like. Any other bond to one counts as another species, and so as another step. Whether such a layer would form, or last at a process's temperature, isn't tested here.", "the_layer_alone_in_rev-vdW-DF2": {"copies_by_their_bonds": {"N to 1 Si; O to 1 Si": 3}}, "known_errors": ["Against 9 binding energies of H, O and small molecules on Ru, Rh and Ir, derived from measurements, the mean absolute error was 0.33 eV (29% of the mean size) in rev-vdW-DF2, 0.49 (43%) in r²SCAN+rVV10, 0.33 (29%) in optB88-vdW and 0.29 (25%) in RPBE. In rev-vdW-DF2, all of them were too strong. RPBE's error is mostly that of NH₃ and two alkanes, which it binds too weakly or not at all. In rev-vdW-DF2, 7 differences between them of over 0.2 eV (0.61 on average) were 25% off, and 100% had the right sign. So rev-vdW-DF2 missed our pass mark (0.2 eV and 25%, with differences under 50% off and 85% right in sign). Trends between faces are barely tested. No measured case had a halogen, a precursor or a large ligand, or was on Mo or a compound.", "That check is of clean faces. Among spectators only two values were checked, water's binding among O on Ru and CO's barrier to burning among O on Rh (with 0.44 of a layer, against the measured 0.5), and the mean absolute error was 0.18 eV (20% of the mean size) in rev-vdW-DF2, 0.33 (37%) in r²SCAN+rVV10, 0.18 (21%) in optB88-vdW and 0.27 (30%) in RPBE. These are too few for a pass.", "A lower arrangement may exist. A fragment that is no step's reactant has seldom had such a start.", "Of 161 random states and tops on covered faces, a search twice as long from another seed found one lower by over 0.1 eV for 29 (18%), by 1.12 eV at most, and only a higher one for 25. It found one for 1 of the 2 that had none.", "In 14 random cases with no spin in the narrower cells, VASP's r²SCAN+rVV10 gave the saddles' heights over their two ends within 0.008 eV of this program's on average (1.0% of their mean size), and 0.04 eV at worst."], "search": "The learned potential PET-MAD relaxed 56 starts, and then 48 changes to the lowest. The starts brought the free molecule down onto the layer or into a hole in it, or took its poses from the clean face, so a lower form may lie behind a barrier. Some were set aside, as it broke up (3 starts); it bonded to a spectator (1 start). Another learned potential relaxed the lowest again. DFT relaxed 4 of the proposed structures.", "reaction": "SiH3Cl(g) → SiH3Cl*", "its_energy_eV": {"covered": {"rev-vdW-DF2": -0.66, "r²SCAN+rVV10": -0.84, "optB88-vdW": -0.7, "RPBE": 0.4, "range": "1.24 eV, 191% of their mean size (0.18 eV without RPBE)", "signs": "differ, but only by RPBE's"}, "clean": {"rev-vdW-DF2": -0.35, "r²SCAN+rVV10": -0.37, "optB88-vdW": -0.41, "RPBE": 0.18}}, "rise_from_the_clean_face_eV": {"rev-vdW-DF2": -0.31, "r²SCAN+rVV10": -0.48, "optB88-vdW": -0.29, "RPBE": 0.22, "range": "0.70 eV, 215% of their mean size (0.19 eV without RPBE)", "signs": "differ, but only by RPBE's"}, "entrance": "PET-MAD pressed the molecule through the layer onto the slab and lifted it off in several ways, and DFT relaxed only the highest point of the lowest one or two, with the height of its centre held and springs that keep its bonds from stretching far, which can raise it. A point whose layer then moved by over 0.8 Å is passed over, so the easiest way in may be lower. It lay 4.4 Å from the slab, and at -0.27 eV against the free molecule in rev-vdW-DF2. So no clear barrier over the gas was seen, but the potential may hide one further in. The layer moved by up to 0.4 Å in that relaxation, so a point further in may lie higher.", "in_rev-vdW-DF2": {"bonded": "Si to 1 Ni and 1 Si; H to 1 Ni", "bonded_on_the_clean_face": "no bond to the slab", "bonds_to_the_slab_Å": {"Si1–Si(s)": [2.41], "Si1–Ni(s)": [2.71], "H2–Ni(s)": [1.65]}, "own_bonds_Å": {"Si1–H2": 1.59, "Si1–H3": 1.49, "Si1–H4": 1.49, "Si1–Cl5": 2.45}, "bader_charge_e": -0.3, "bader_charges_e": {"Si1": 2.26, "H2": -0.54, "H3": -0.64, "H4": -0.63, "Cl5": -0.75}, "work_function_eV": {"the_layer_alone": 2.56, "with_it": 3.43}, "wavenumbers_cm-1": "60 72 122 160 204 240 396 561 733 772 796 1325 1532 2146 2198", "to_the_nearest_spectators_Å": ["H3–H(l) 2.18", "Si1–O(l) 2.97", "Si1–H(l) 3.39"], "structure_Å": "Si1 0.00 0.00 2.13; H2 -0.80 -1.17 1.41; H3 1.41 -0.32 2.47; H4 -0.63 1.14 2.85; Cl5 -0.72 -1.44 3.97; Ni(s) -0.68 -1.12 -0.24; Si(s) 0.55 0.99 0.00; H(l) 3.30 -0.97 3.33; O(l) -2.78 0.62 1.27; H(l) 2.34 2.04 3.49"}, "notes": ["Some of the clean face's values are from a cell of another width.", "SiH3Cl* is bound differently on the clean face (no bond to the slab), so the two faces' values are of unlike states."], "run_times": ["a search for a fragment's layers with the learned potential PET-MAD (272 atoms): 9,160 s on 16 vCPUs (AMD EPYC).", "anneals by molecular dynamics, and relaxations with a learned potential, and not DFT (177 atoms): 153 s on one shared H100.", "relaxations with a learned potential, and not DFT, 2 runs (177 to 182 atoms): 2 to 3 s each on one shared H100.", "rev-vdW-DF2 relaxation of a slab in our DFT code, 8 runs (177 to 182 atoms): 172 to 788 s each on 16 vCPUs (AMD EPYC, Intel Xeon).", "rev-vdW-DF2 single point on a slab in our DFT code, with a search for lower electronic states, 6 runs (177 to 182 atoms): 72 to 1,631 s each on 16 vCPUs (AMD EPYC, Intel Xeon).", "a search for a fragment's poses with the learned potential PET-MAD (125 atoms): 343 s on 16 vCPUs (AMD EPYC).", "a search for a fragment's poses among spectators with the learned potential PET-MAD (182 atoms): 2,610 s on 16 vCPUs (Intel Xeon).", "r²SCAN+rVV10 single point on a slab in our DFT code, with a search for lower electronic states, 4 runs (177 to 182 atoms): 365 to 1,168 s each on 16 vCPUs (AMD EPYC, Intel Xeon).", "optB88-vdW single point on a slab in our DFT code, with a search for lower electronic states, 4 runs (177 to 182 atoms): 113 to 216 s each on 16 vCPUs (AMD EPYC, Intel Xeon).", "RPBE single point on a slab in our DFT code, with a search for lower electronic states, 4 runs (177 to 182 atoms): 81 to 135 s each on 16 vCPUs (AMD EPYC, Intel Xeon).", "rev-vdW-DF2 force constants of an adsorbate by finite differences in our DFT code (182 atoms): 1,224 s on 16 vCPUs (Intel Xeon).", "rev-vdW-DF2 relaxation with a molecule's height held in our DFT code, with the learned potential PET-MAD choosing the steps, 2 runs (182 atoms): 308 to 613 s each on 16 vCPUs (AMD EPYC, Intel Xeon)."]}